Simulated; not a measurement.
{"formula": "LaZr2F11", "space_group": "Ibam", "property": "phonon spectrum", "method": {"name": "harmonic phonons by finite displacements in r²SCAN", "program": "The DFT code for the forces and phonopy 4.13 for the interpolation, with our own scripts for the force constants and sums", "known_error": "In our tests of r²SCAN on insulators without moments, the highest optical frequency at Γ, without any longitudinal shift, was typically 1.3% from the measured one (91 crystals) and the entropy at 298 K 1.2% (62), with nine in ten within about 6 and 4%, but one soft polar mode was 30% too low."}, "notes": ["The force constants are from frozen waves at 5 distinct wavevectors, on a superlattice that is at least 15 Å across.", "The LO–TO splitting is from Born charges and ε∞ found by perturbation theory with r²SCAN.", "The optical frequencies at Γ are without the shift of the longitudinal modes.", "The sums over the modes are given whether or not the crystal survives to each temperature, and leave out anharmonicity and thermal expansion.", "An instability between the calculated wavevectors could be missed, as could a weak one to a uniform strain.", "The Debye temperature is that of a Debye spectrum with the same mean frequency, and can lie far from the usual one, which rests on the sound waves.", "The dispersion's lines are in the reciprocal axes of the conventional cell, and run from Γ up to the wave that doubles the primitive cell. A point with * is interpolated, which is least sure for the lowest branches, and can make a real mode imaginary. At ζ = 0 the longitudinal modes have their shift for that direction.", "Wavevectors q are in the reciprocal axes of the conventional cell.", "The remaining notes are on the crystal's structure and ground state.", "The gap of a halide in r²SCAN is typically 25 to 35% too narrow, by our tests."], "structure": {"cell": {"a": 7.811, "b": 10.144, "c": 11.139}, "sites": [["La", "4a", 0, 0, 0.25], ["Zr", "8j", 0.1317, 0.3195, 0], ["F", "4d", 0.5, 0, 0], ["F", "8j", 0.1306, 0.7197, 0], ["F", "16k", 0.1027, 0.1869, 0.1353], ["F", "16k", 0.2371, 0.0772, 0.3725]], "relaxed_in": "r²SCAN", "starting_structure": "a calculated one from the Materials Project"}, "values": {"has_imaginary_modes": false, "highest_frequency_cm-1": 644, "optical_frequencies_at_gamma_cm-1": [32, 45, 50, 72, 82, 88, 91, 94, 97, 97, 99, 103, 106, 113, 113, 120, 125, 132, 136, 139, 141, 153, 158, 166, 174, 178, 183, 184, 191, 194, 201, 205, 209, 210, 210, 214, 219, 222, 222, 232, 247, 249, 256, 257, 258, 266, 270, 274, 281, 290, 306, 308, 312, 318, 321, 323, 347, 352, 354, 396, 410, 421, 422, 423, 425, 429, 441, 447, 451, 454, 460, 461, 462, 464, 465, 480, 554, 595, 602, 623, 640], "highest_longitudinal_frequency_at_gamma_cm-1": 643, "frequencies_at_zone_boundary_cm-1": {"q = (1/2, 0, 1/2)": [40, 40, 58, 58, 67, 67, 85, 85, 88, 88, 94, 94, 105, 105, 119, 119, 124, 124, 131, 131, 142, 142, 144, 144, 153, 153, 158, 158, 170, 170, 181, 181, 196, 196, 204, 204, 218, 218, 222, 222, 225, 225, 242, 242, 253, 253, 262, 262, 274, 274, 288, 288, 304, 304, 309, 309, 313, 313, 331, 331, 357, 357, 394, 394, 422, 422, 425, 425, 437, 437, 445, 445, 453, 453, 458, 458, 466, 466, 590, 590, 614, 614, 636, 636], "q = (1/2, 1/2, 0)": [41, 49, 57, 72, 74, 76, 78, 82, 86, 87, 92, 92, 105, 108, 110, 117, 120, 121, 121, 137, 142, 144, 144, 151, 154, 156, 160, 161, 164, 168, 179, 194, 198, 200, 202, 204, 213, 214, 217, 219, 225, 238, 239, 246, 246, 248, 251, 256, 266, 281, 299, 299, 301, 302, 304, 308, 308, 319, 330, 338, 354, 357, 393, 400, 420, 426, 428, 430, 431, 432, 446, 447, 450, 453, 455, 461, 462, 470, 582, 596, 611, 626, 630, 636], "q = (0, 1/2, 1/2)": [50, 50, 56, 56, 72, 72, 77, 77, 81, 81, 98, 98, 105, 105, 114, 114, 116, 116, 120, 120, 130, 130, 137, 137, 144, 144, 167, 167, 182, 182, 196, 196, 202, 202, 208, 208, 214, 214, 223, 223, 233, 233, 239, 239, 249, 249, 260, 260, 263, 263, 278, 278, 298, 298, 309, 309, 321, 321, 326, 326, 364, 364, 396, 396, 424, 424, 426, 426, 439, 439, 445, 445, 451, 451, 459, 459, 474, 474, 591, 591, 603, 603, 635, 635], "q = (0, 0, 1)": [52, 55, 60, 67, 71, 72, 75, 84, 86, 88, 88, 91, 98, 106, 110, 112, 116, 119, 120, 123, 139, 141, 150, 151, 156, 161, 162, 172, 178, 192, 199, 199, 199, 205, 205, 205, 206, 206, 215, 227, 228, 240, 245, 246, 249, 250, 251, 256, 265, 268, 273, 273, 282, 308, 310, 311, 314, 316, 325, 344, 352, 361, 396, 406, 418, 422, 423, 427, 427, 434, 443, 447, 456, 457, 460, 460, 462, 480, 580, 589, 606, 624, 639, 642]}, "dispersion_cm-1": {"(ζ, 0, 0)": {"ζ = 0": [0, 0, 0, 32, 45, 50, 72, 82, 88, 91, 94, 97, 97, 99, 103, 106, 113, 113, 120, 125, 132, 136, 139, 141, 157, 158, 166, 174, 178, 183, 185, 191, 201, 202, 205, 209, 210, 214, 214, 219, 222, 232, 247, 249, 256, 257, 258, 266, 270, 274, 274, 290, 303, 306, 308, 312, 318, 321, 323, 348, 352, 354, 396, 413, 421, 422, 423, 425, 429, 441, 447, 451, 454, 461, 462, 464, 464, 465, 554, 594, 602, 623, 631, 640], "ζ = 1/2*": [25, 38, 61, 67, 70, 78, 82, 85, 89, 89, 91, 91, 98, 112, 117, 117, 123, 124, 129, 135, 136, 140, 146, 147, 150, 153, 160, 161, 162, 174, 174, 183, 197, 200, 200, 208, 210, 213, 222, 222, 228, 233, 238, 246, 252, 255, 260, 262, 269, 283, 286, 297, 298, 304, 305, 313, 313, 315, 328, 334, 356, 357, 395, 395, 422, 423, 423, 429, 430, 441, 445, 449, 449, 450, 457, 460, 465, 468, 585, 595, 610, 617, 634, 641], "ζ = 1": [52, 55, 60, 67, 71, 72, 75, 84, 86, 88, 88, 91, 98, 106, 110, 112, 116, 119, 120, 123, 139, 141, 150, 151, 156, 161, 162, 172, 178, 192, 199, 199, 199, 205, 205, 205, 206, 206, 215, 227, 228, 240, 245, 246, 249, 250, 251, 256, 265, 268, 273, 273, 282, 308, 310, 311, 314, 316, 325, 344, 352, 361, 396, 406, 418, 422, 423, 427, 427, 434, 443, 447, 456, 457, 460, 460, 462, 480, 580, 589, 606, 624, 639, 642]}, "(0, ζ, 0)": {"ζ = 0": [0, 0, 0, 32, 45, 50, 72, 82, 89, 91, 94, 97, 97, 99, 103, 106, 113, 113, 120, 125, 132, 136, 139, 141, 153, 166, 174, 178, 183, 185, 185, 191, 194, 201, 205, 210, 210, 212, 214, 222, 222, 232, 239, 247, 249, 256, 258, 266, 270, 274, 274, 281, 290, 307, 308, 312, 318, 321, 323, 347, 354, 358, 396, 410, 421, 422, 423, 425, 429, 441, 447, 451, 454, 460, 461, 462, 465, 480, 554, 595, 602, 623, 629, 643], "ζ = 1/2*": [41, 50, 60, 65, 72, 74, 80, 84, 84, 89, 93, 96, 98, 99, 108, 111, 116, 117, 118, 120, 127, 132, 136, 138, 141, 152, 159, 177, 181, 186, 193, 196, 202, 208, 209, 210, 213, 213, 219, 226, 230, 232, 236, 240, 248, 250, 260, 261, 265, 272, 280, 281, 281, 307, 307, 310, 321, 323, 323, 329, 364, 365, 396, 398, 421, 425, 426, 428, 434, 435, 445, 446, 450, 455, 456, 461, 471, 475, 587, 590, 597, 618, 634, 640], "ζ = 1": [52, 55, 60, 67, 71, 72, 75, 84, 86, 88, 88, 91, 98, 106, 110, 112, 116, 119, 120, 123, 139, 141, 150, 151, 156, 161, 162, 172, 178, 192, 199, 199, 199, 205, 205, 205, 206, 206, 215, 227, 228, 240, 245, 246, 249, 250, 251, 256, 265, 268, 273, 273, 282, 308, 310, 311, 314, 316, 325, 344, 352, 361, 396, 406, 418, 422, 423, 427, 427, 434, 443, 447, 456, 457, 460, 460, 462, 480, 580, 589, 606, 624, 639, 642]}, "(0, 0, ζ)": {"ζ = 0": [0, 0, 0, 32, 45, 50, 72, 82, 88, 91, 94, 97, 97, 99, 103, 106, 113, 113, 120, 125, 132, 136, 141, 153, 158, 166, 174, 178, 183, 184, 185, 192, 194, 201, 205, 209, 210, 210, 214, 219, 222, 222, 232, 247, 249, 257, 258, 260, 266, 270, 274, 281, 292, 306, 308, 312, 318, 321, 323, 347, 352, 354, 396, 410, 422, 423, 424, 425, 429, 441, 447, 454, 460, 461, 462, 464, 465, 480, 554, 595, 602, 611, 623, 640], "ζ = 1/2*": [43, 47, 50, 56, 63, 65, 70, 77, 83, 87, 89, 96, 97, 100, 106, 110, 113, 113, 119, 124, 125, 145, 152, 152, 160, 168, 169, 170, 182, 183, 191, 195, 197, 204, 204, 207, 208, 214, 216, 220, 226, 228, 235, 246, 249, 250, 256, 260, 264, 268, 274, 278, 298, 299, 308, 311, 318, 318, 325, 346, 353, 357, 395, 408, 419, 422, 423, 425, 431, 436, 444, 452, 452, 460, 462, 464, 464, 480, 574, 588, 601, 620, 629, 641], "ζ = 1": [52, 55, 60, 67, 71, 72, 75, 84, 86, 88, 88, 91, 98, 106, 110, 112, 116, 119, 120, 123, 139, 141, 150, 151, 156, 161, 162, 172, 178, 192, 199, 199, 199, 205, 205, 205, 206, 206, 215, 227, 228, 240, 245, 246, 249, 250, 251, 256, 265, 268, 273, 273, 282, 308, 310, 311, 314, 316, 325, 344, 352, 361, 396, 406, 418, 422, 423, 427, 427, 434, 443, 447, 456, 457, 460, 460, 462, 480, 580, 589, 606, 624, 639, 642]}}, "density_of_states": {"bin_width_cm-1": 40, "percent_of_modes": [1, 8, 12, 11, 8, 12, 9, 8, 5, 2, 8, 10, 0, 0, 2, 4, 0]}, "mean_frequency_cm-1": 266, "mean_frequency_by_element_cm-1": {"La": 147, "Zr": 259, "F": 278}, "debye_temperature_of_the_mean_frequency_K": 511, "widest_gap_cm-1": 74, "branch_groups": [{"branches": 62, "range_cm-1": [0, 365], "kinetic_energy_percent": {"F": 75, "Zr": 15}}, {"branches": 16, "range_cm-1": [392, 480], "kinetic_energy_percent": {"F": 87, "Zr": 13}}, {"branches": 6, "range_cm-1": [554, 644], "kinetic_energy_percent": {"F": 92}}], "zero_point_energy_meV_per_atom": 49.5, "vibrational_free_energy_meV_per_atom": {"50 K": 49, "100 K": 47, "200 K": 33, "298 K": 11, "600 K": -97, "1000 K": -297}, "vibrational_entropy_J_per_K_mol_atoms": {"50 K": 2.4, "100 K": 7.7, "200 K": 17.8, "298 K": 25.7, "600 K": 41.6, "1000 K": 54.0}, "isochoric_heat_capacity_J_per_K_mol_atoms": {"50 K": 4.7, "100 K": 10.9, "200 K": 18.2, "298 K": 21.2, "600 K": 23.9, "1000 K": 24.5}, "isochoric_specific_heat_at_298_K_J_per_g_K": 0.56, "mean_on_site_force_constant_N_per_m": {"La": 218, "Zr": 467, "F": 115}, "rms_displacement_along_one_axis_at_298_K_Å": {"La": 0.072, "Zr": 0.07, "F": 0.142}, "rms_displacement_along_one_axis_at_0_K_Å": {"La": 0.032, "Zr": 0.033, "F": 0.07}, "rms_displacement_by_axis_at_298_K_Å": {"La": {"a": 0.073, "b": 0.072, "c": 0.07}, "Zr": {"a": 0.058, "b": 0.063, "c": 0.086}, "F": {"a": 0.122, "b": 0.138, "c": 0.162}}}, "ground_state": {"method": "r²SCAN", "program": "dft", "energy_above_hull_meV_per_atom": 11, "magnetic_order": "none"}, "notes_on_the_results": {"notes": ["The zone's boundary is listed only where a wave doubles the cell. The softest mode there has 83% of its kinetic energy on F. F moves furthest."]}, "run_times": {"this_property": ["r²SCAN single point (28 atoms, 32 k-points): 23 s on 4 vCPUs (AMD EPYC).", "r²SCAN single point, 107 runs: from 11 s (28 atoms, 32 k-points) to 38 s (56 atoms, 16 k-points) on 16 vCPUs (AMD EPYC), summing to 40 min.", "r²SCAN DFPT permittivity and Born charges with their ground state (28 atoms, 3×3×3 k-mesh, further k-points of its own for the field's response): 23 s on 16 vCPUs (AMD EPYC).", "phonopy, phonon spectrum and thermal properties from given force constants (28 atoms): 8 s on 4 vCPUs (AMD EPYC).", "phonopy, phonon density of states from given force constants (28 atoms): 4 s on 4 vCPUs (AMD EPYC).", "phonopy, phonon dispersion from given force constants (28 atoms): 2 s on 4 vCPUs (AMD EPYC).", "Together these used 11 vCPU-hours."]}}